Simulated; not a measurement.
{"formula": "Cs2U3HfO12", "space_group": "R-3m", "property": "relaxed structure and formation energy", "method": {"name": "r²SCAN", "program": "dft", "known_error": "On compounds of Pa to Cm in our tests, with or without rVV10, it missed over 50 measured formation enthalpies by 0.07 to 0.08 eV per atom and 147 volumes by 2.2% on average. Its competing phases and elements may have used any of our builds. Put on one zero, their energies agreed within 0.13 meV per atom in nine of ten, but about one magnetic run in fifty ended in another state."}, "notes": ["A learned potential took the relaxation's first steps, and DFT finished it. No distortion of lower symmetry was looked for, except any that an order of spins or orbitals brings, so the crystal may be unstable against one.", "The values with spin–orbit coupling rest on a further run, with no atom moved. All the others leave it out. With Pa to Cm we haven't tested the coupling's effect on the formation energy against measurement, and it can differ much between functionals and between programs.", "The hull is built from a list of measured and predicted phases of these elements, in the same method. Most of those were relaxed by a learned potential and then loosely by DFT, which in a few left the potential's cell as it was.", "In our tests the cohesive energies of 22 transition metals missed by 0.4 eV per atom on average, and a compound carries its elements' errors in proportion.", "In our tests the cohesive energies of Th to Cm missed by up to 1 eV per atom.", "A label such as O1 counts that element's sites, in the structure's order.", "The formation energy is relative to bcc Cs, α-U, hcp Hf and O₂ molecules.", "Our list of phases has no other structure of this formula, so none was compared.", "Uranium has no stable isotope, so this crystal is radioactive.", "Where empty 5f levels set the gap, that in r²SCAN can be far narrower than a hybrid functional's, and we haven't tested it against measurement.", "With spin–orbit coupling a gap in r²SCAN is usually too narrow, so it needn't be nearer the real one than the gap without."], "structure": {"cell": {"a": 7.924, "c": 18.533}, "sites": [["Cs", "6c", 0, 0, 0.3735], ["U", "9d", 0.5, 0, 0.5], ["Hf", "3a", 0, 0, 0], ["O", "18h", 0.1247, 0.8753, 0.9367], ["O", "18h", 0.1272, 0.8728, 0.1905]], "relaxed_in": "r²SCAN", "before_relaxation": {"source": "a calculated one from the Alexandria database", "space_group": "R-3m", "cell": {"a": 7.974, "c": 18.683}, "sites": [["Cs", "6c", 0, 0, 0.3739], ["U", "9d", 0.5, 0, 0.5], ["Hf", "3a", 0, 0, 0], ["O", "18h", 0.1244, 0.8756, 0.9367], ["O", "18h", 0.1269, 0.8731, 0.19]]}}, "values": {"formation_energy_eV_per_atom": -3.225, "energy_above_hull_meV_per_atom": 0, "cohesive_energy_eV_per_atom": 6.46, "band_gap_eV": 2.08, "gap_is_direct": true, "least_direct_gap_eV": 2.08, "density_g_per_cm3": 6.67, "volume_Å3_per_atom": 18.66, "magnetic_order": "none", "formation_energy_with_spin_orbit_eV_per_atom": -3.268, "band_gap_with_spin_orbit_eV": 1.63, "least_direct_gap_with_spin_orbit_eV": 1.66, "dimensions_of_bonding": 3, "is_polar": false, "nearest_neighbours_Å": {"U–O": 2.0, "Hf–O": 2.07, "Cs–O": 3.41}, "neighbours": {"Cs": "18 O at 3.41 to 4.03 Å", "U": "6 O (2 at 2.00 and 4 at 2.12 Å) [UO₆ octahedron]", "Hf": "6 O at 2.07 Å [HfO₆ octahedron]", "O1": "1 U at 2.00 Å, 1 Hf at 2.07 Å and 1 Cs at 3.45 Å", "O2": "2 U at 2.12 Å (139° apart) and 3 Cs (1 at 3.41, 1 at 3.81 and 1 at 3.97 Å)"}, "shortest_distances_of_other_pairs_Å": {"U–Hf": 3.84, "U–U": 3.96}, "lowest_mixture_of_other_formulas": [{"formula": "Cs4U5O17", "space_group": "Pbcn", "share_of_atoms": 0.722, "formation_energy_eV_per_atom": -3.082}, {"formula": "HfO2", "space_group": "P2_1/c", "share_of_atoms": 0.167, "formation_energy_eV_per_atom": -3.802, "structure_is_from": "the Materials Project"}, {"formula": "UO3", "space_group": "I4/mmm", "share_of_atoms": 0.111, "formation_energy_eV_per_atom": -3.24, "structure_is_from": "our own calculations"}], "energy_above_that_mixture_meV_per_atom": -5}, "notes_on_the_results": {"notes": ["Through its 6 O, U shares corners with 4 U (U–O–U 139°) and 2 Hf. Through its 6 O, Hf shares corners with 6 U. That count leaves out Cs.", "The relaxed crystal is itself among the listed phases, one from Alexandria.", "No moments survive from a start with parallel spins.", "The band gap is direct, at Γ."]}, "run_times": {"relaxation_and_ground_state": ["The learned potential PET-OMat, first guess at the structure, which DFT may not use (18 atoms): 11 s on 4 vCPUs (AMD EPYC).", "r²SCAN single point, 3 runs (18 atoms): from 6 s (3×3×3 k-mesh) to 20 s (5×5×5 k-mesh) on 4 vCPUs (AMD EPYC), summing to 36 s.", "r²SCAN relaxation (18 atoms, 3×3×3 k-mesh, 5 steps): 29 s on 4 vCPUs (AMD EPYC).", "r²SCAN single point with band energies (18 atoms, 3×3×3 k-mesh, bands at 40 k-points): 11 s on 16 vCPUs (AMD EPYC).", "r²SCAN single point with band energies (18 atoms, 3×3×3 k-mesh, bands at 18 k-points): 9 s on 4 vCPUs (AMD EPYC).", "r²SCAN+SOC single point with band energies, 2 runs (18 atoms, 3×3×3 k-mesh): 12 s (bands at 9 k-points) and 12 s (with a search for the band edges over many further k-points) on 16 vCPUs (AMD EPYC).", "Together these used 15 vCPU-minutes."]}}